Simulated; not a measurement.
{"formula": "BaSrCuGa", "space_group": "R3m", "property": "orbital make-up of the electronic states", "method": {"name": "r²SCAN+rVV10, with Löwdin's projections of the states", "program": "our DFT code", "known_error": "In our tests on 61 crystals, our DFT code and VASP agreed within 0.05 eV on a centre and 1 point on a share nine times in ten, but another choice of orbitals often changes a share by 10 to 60% of itself, and typically moves a centre by 0.1 eV, or by 0.3 for an early metal's d and 0.7 for a metal's p."}, "notes": ["Our DFT code projects the states on free atoms' orbitals, made orthogonal by Löwdin's method, and our own script averages over energy, so counts and shares are approximate.", "A shell's centre is the mean energy of the middle 80% of its filled states, over all its element's atoms, and its marks are the means around their 10% and 90% points. Its count includes its share of the bonds, so a formally empty shell has one too.", "Energies are from the Fermi level, and states are counted down to −12 eV, or −17 for Ba 5p, Ga 4s and Ga 4p. A shell may have gaps between its marks, so its centre is a mean and needn't be a level. Weight in a distant band can pull a mark far out, and the centre too.", "Densities of states are of both spins, and are converged to about 5%, except beside narrow peaks and in dips. Those at the Fermi level are averaged over about 0.1 eV, so beside a steep edge they take in its tail.", "The rest of the states lies in shells that aren't named, such as most elements' outer s, or in no orbital, as between the atoms. Most metals' empty p shells aren't projected on, so their neighbours' counts and shares take in part of that weight.", "The empty d shells of Ba and Sr are projected on for the shares, and not for the counts.", "The d shells of Ba and Sr are wide enough to take in part of the neighbours' states, so their weight at the Fermi level can be too high.", "These states are calculated without spin–orbit coupling, which would split Ba 5p."], "caution": "The crystal's structure or ground state is in some doubt; see the notes after the results.", "structure": {"cell": {"a": 4.406, "c": 24.833}, "sites": [["Ba", "3a", 0, 0, 0], ["Sr", "3a", 0, 0, 0.1689], ["Cu", "3a", 0, 0, 0.4221], ["Ga", "3a", 0, 0, 0.7552]], "relaxed_in": "r²SCAN+rVV10", "starting_structure": "a calculated one from the Alexandria database"}, "values": {"filled_shells": {"Ba 5p": {"electrons_per_atom": 6.0, "centre_eV": -14.15, "lower_mark_eV": -14.4, "upper_mark_eV": -14.0}, "Cu 3d": {"electrons_per_atom": 9.8, "centre_eV": -3.02, "lower_mark_eV": -3.4, "upper_mark_eV": -2.6}, "Ga 4s": {"electrons_per_atom": 1.6, "centre_eV": -5.98, "lower_mark_eV": -7.1, "upper_mark_eV": -1.9}, "Ga 4p": {"electrons_per_atom": 3.2, "centre_eV": -1.61, "lower_mark_eV": -3.9, "upper_mark_eV": -0.2}}, "states_at_the_fermi_level_per_eV_per_atom": 0.78, "mean_states_per_eV_per_atom_in_ranges_from_the_fermi_level": {"−1.5 to 0 eV": 0.65, "−0.3 to 0 eV": 0.73, "0 to 0.3 eV": 0.69, "0 to 1.5 eV": 0.94}, "shares_at_the_fermi_level_percent": {"Ga 4p": 33, "Ba 5d": 29, "Sr 4d": 20, "Cu 3d": 4, "Ga 4s": 1, "the rest": 13}, "states_at_the_fermi_level_per_eV_per_atom_of_its_element": {"Ba 5d": 0.9, "Sr 4d": 0.62, "Cu 3d": 0.11, "Ga 4s": 0.034, "Ga 4p": 1.04}}, "ground_state": {"method": "r²SCAN+rVV10", "program": "our DFT code", "energy_above_hull_meV_per_atom": 33, "magnetic_order": "ferromagnetic", "kind_of_order_is_decided_in_this_method": false}, "notes_on_the_results": {"notes": ["Within 1.5 eV of the Fermi level the density of states, per eV and atom and averaged over about 0.1 eV, is highest (1.21) at +1.00 eV. Within 1.5 eV of the Fermi level it is lowest (0.35) at the lower end of that range.", "The remaining notes are on the crystal's structure and ground state.", "The magnetic order is undecided, since no order with opposed spins was tried. DFT often gives a metal weak moments that the real one lacks, so this one's may not be real."]}, "run_times": {"this_property": ["Our DFT code, r²SCAN+rVV10 single point with density of states, 4 runs (4 atoms, 17×17×17 k-mesh for the density of states, spin-polarised): from 92 s (10×10×10 k-mesh) to 3.0 min (14×14×14 k-mesh) on 16 vCPUs (AMD EPYC), summing to 9.2 min.", "Of these, the runs added for the analysis of the shells (methods run: r²SCAN+rVV10) used 64 vCPU-minutes.", "Of these, the runs added for the analysis of the Fermi level (methods run: r²SCAN+rVV10) used 84 vCPU-minutes.", "A calculation may also rest on runs that weren't added for it."]}}